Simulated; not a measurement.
{"formula": "Ca2CrH6", "space_group": "Fm-3m", "property": "plasma frequency and Fermi velocity", "method": {"name": "r²SCAN", "program": "The DFT code and BoltzTraP2 26.3.1", "known_error": "In our tests on 28 metals, its plasma frequencies missed the measured ones by 13% in the median and were mostly too high, most of all in the magnets Fe and FeSn, at 1.7 and 2.6 times the measured."}, "notes": ["BoltzTraP2 interpolated the bands from 3610 irreducible k-points. The sums over the Fermi surface are at 300 K, without spin–orbit coupling, averaged over magnetic domains. The plasma frequency is Drude's, unscreened. All electrons are taken to have one mean free path λ, which isn't calculated. Correlations that make electrons heavier are left out.", "These are the figures of the magnetic order that is given, and can change much with that order.", "The remaining notes are on the crystal's structure and ground state.", "r²SCAN can give a metal moments that are too large, or that the real one lacks, and can choose the wrong order.", "r²SCAN puts the magnetic metals Cr, Fe and Co too low in energy beside many of their compounds, so this crystal's energy above the hull may be too high."], "caution": "Some of these results are doubtful; see the notes after them.", "values": {"plasma_frequency_eV": 1.19, "rms_fermi_velocity_1e5_m_per_s": 1.51, "resistivity_times_mean_free_path_1e-16_ohm_m2": 66.6, "spin_polarisation_of_current_percent": -100}, "structure": {"cell": {"a": 7.189}, "sites": [["Ca", "8c", 0.25, 0.25, 0.25], ["Cr", "4a", 0, 0, 0], ["H", "24e", 0.2383, 0, 0]], "relaxed_in": "r²SCAN", "starting_structure": "a calculated one, made by putting other elements into a structure from the Materials Project or the Crystallography Open Database and relaxing it with the learned potential PET-OMat"}, "ground_state": {"method": "r²SCAN", "program": "dft", "energy_above_hull_meV_per_atom": 8, "magnetic_order": "ferromagnetic"}, "notes_on_the_results": {"notes": ["The mean plasma frequency is 0.00 eV for the majority spin and 1.19 eV for the minority spin, which add in squares. In these sums the two spins have 0.00 and 0.25 states per eV and atom. With one relaxation time, the current's spin polarisation is 100%, in favour of the minority spin.", "In this method it has few carriers, whose number rests on a slight overlap of the bands, so these figures are only rough.", "The remaining notes are on the crystal's structure and ground state.", "A distortion to a lower symmetry strains the crystal by up to 2.0% and shifts atoms by up to 0.04 Å, which is averaged out in the structure that is given."]}, "run_times": {"this_property": ["r²SCAN single point with band energies, 10 runs (9 atoms, 10×10×10 k-mesh, spin-polarised): from 10 s (bands at 75 k-points) to 26 s (bands at 1,330 k-points) on 16 vCPUs, summing to 2.9 min.", "BoltzTraP2, band interpolation and Boltzmann transport, 4 runs (9 atoms, 3 bands): from 4 s (75 irreducible k-points) to 12 s (1,330 irreducible k-points) on 4 vCPUs (AMD EPYC), summing to 24 s.", "BoltzTraP2, band interpolation and Boltzmann transport (9 atoms, 3 bands, 3,610 irreducible k-points): 65 s on 32 vCPUs (AMD EPYC).", "Together these used 82 vCPU-minutes."]}}